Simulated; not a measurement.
{"subject": "Diffusion of one Cr adatom on bare NiSi(010), in the setting Pnma, whose b is the shortest axis", "series": ["Adatoms on bare NiSi(010), in the setting Pnma, whose b is the shortest axis, in which the adatom changes", "Cr adatoms on bare faces of compounds and semiconductors, in which the substrate changes"], "substrate": "The cell has Ni₄₀Si₄₀ and one adatom, in 10.18 × 11.09 Å at 90°, and is 22.1 Å high. The slab was cut from the bulk crystal, with 5 atomic layers. The lowest 2 are held at the bulk's places. Its lattice constants are r²SCAN+rVV10's. This five-layer slab takes a (1×2) distortion of up to 0.5 Å, which is calculated and not a measured one, and an adsorbate can change it. So a structure in which the slab's atoms have moved far can count some of that gain as binding. The clean slab was relaxed in each semilocal method, also from one random shake, which found nothing lower by over 0.02 eV.", "method": {"r²SCAN+rVV10": "Plane-wave PAW in the DFT code, with a cutoff of 510 eV (the middle of a smooth one), 3 × 3 k-points centred on Γ, Gaussian smearing of 0.15 eV extrapolated to zero, and a dipole correction. Spin is collinear, with a free moment. Each site and saddle is converged to 0.03 eV/Å on DFT's own forces, and each saddle's DFT curvature along its path is negative or nearly zero, unless a doubt says otherwise. Forces had an SCF tolerance of 1e-6 eV an atom, which is looser than the default. Each energy had the default, and the program's search for lower electronic states.", "rev-vdW-DF2": "Converged in the same way in the same cell, with a cutoff of 420 eV. Its points began at r²SCAN+rVV10's, and it had no search of its own for other sites or paths.", "RPBE": "Converged in the same way in the same cell, with a cutoff of 420 eV. r²SCAN+rVV10's points didn't give its barriers, so it had a search of its own, from those paths.", "search": "The learned potential PET-OMat-S v1.0.0, corrected to this case's 90 r²SCAN+rVV10 points, proposed the structures. From 25 unlike places it found 5 sites and traced 12 paths between sites. Exchange with the surface's atoms isn't covered. Every energy here is DFT's, but which sites a saddle joins, and the stability of each point in other directions, rest on that corrected potential.", "left_out": "The energies have no zero-point or thermal part, and no spin–orbit coupling. The cell is neutral, and the surface has no defects but those named."}, "known_errors": ["Against 87 measured barriers on flat faces, mostly of metals, r²SCAN+rVV10's median error is 26% (0.08 eV), more often too high than too low, which misses our mark of 20%. Between cases that share an adatom or a substrate and differ by over 0.1 eV, it has the right order in 169 of 186 pairs, with a mean error of 47% of the mean difference. The measurements have errors too, and those of different laboratories sometimes differ severalfold. Only 9 of them aren't on metals (Ge(001), Si(001), TiO2(110), graphene), and there the median error is 31% (0.09 eV), or 26% in PBEsol.", "Against 26 measured adsorption energies of metal atoms, nearly all on metals, r²SCAN+rVV10's median error is 26% (0.53 eV; always guessing the measured median gives 15%), and it binds too strongly in 21. That misses our mark of 10%.", "A harder search from other starts, begun on another potential, was made for 19 random cases of this sort (4 slower ones, on the less symmetric faces above all, had not ended, and may do worse). It changed 1 of 18 barriers by over 0.03 eV (+0.12 eV), and 3 more had a value in only one of the searches. Rearranged structures are only met by chance, and it met one over 0.1 eV below the usual search's lowest in 4 of those cases. In one its lowest site was 0.1 eV (3%) lower.", "Thicker or wider slabs of this sort weren't tried with an adatom."], "meanings": "An adsorption energy is from the clean slab and the free atom, and is negative where the atom binds. A barrier for hopping is the highest saddle on the lowest route that was found from the adatom's lowest site to a copy of it, less that site's energy. A structure counts as rearranged, and not as a site, if an atom of the slab has left its place, or if the adatom lies over 2 Å below where it would touch the slab from above (by covalent radii).", "doubts": ["Some of these results are doubtful; see the notes after them."], "energies_eV": {"barrier for hopping, in the easiest direction": {"r²SCAN+rVV10": 0.882, "rev-vdW-DF2": 0.977, "RPBE": 0.842}, "barrier for hopping, in any other direction": {"r²SCAN+rVV10": 1.442, "rev-vdW-DF2": 1.492, "RPBE": 1.415}, "adsorption energy": {"r²SCAN+rVV10": -3.715, "rev-vdW-DF2": -3.819, "RPBE": -3.296}, "adsorption energy in the rearranged structure": {"r²SCAN+rVV10": -3.913}}, "agreement_between_methods": ["The barrier for hopping spans 0.135 eV among these 3 methods, or 15% of their mean size.", "The adsorption energy spans 0.523 eV among these 3 methods, or 14% of their mean size.", "They agree on the sign of each energy that more than one of them gives."], "rates_per_second": {"about": "At 25, 100, 250 and 400 °C, for crossing one copy of that saddle from the site that its barrier counts from, by transition-state theory with no tunnelling or recrossing. Every method takes r²SCAN+rVV10's prefactors, which treat the adatom alone, on a held slab, as a quantum harmonic oscillator. The prefactors haven't been checked against measurements, and an error of 0.1 eV in a barrier changes a rate 49-fold at 25 °C and 5.6-fold at 400 °C.", "hopping, in the easiest direction": {"prefactor": "6.0e12, 5.9e12, 5.9e12, 5.8e12 (from vibrations of 4.7, 5.3 and 6.2 THz at the site, and 4.5 and 5.8 THz across the saddle)", "r²SCAN+rVV10": "7.4e-3, 7.3e0, 1.9e4, 1.5e6", "rev-vdW-DF2": "1.8e-4, 3.8e-1, 2.3e3, 2.8e5", "RPBE": "3.5e-2, 2.5e1, 4.5e4, 2.9e6", "fastest_over_slowest": "1.9e2, 67, 20, 10"}, "hopping, in any other direction": {"prefactor": "8.5e12, 8.3e12, 8.2e12, 8.1e12 (from vibrations of 4.7, 5.3 and 6.2 THz at the site, and 3.3 and 5.7 THz across the saddle)", "r²SCAN+rVV10": "3.6e-12, 2.8e-7, 1.1e-1, 1.3e2", "rev-vdW-DF2": "5.1e-13, 5.9e-8, 3.5e-2, 5.5e1", "RPBE": "1.0e-11, 6.4e-7, 1.9e-1, 2.1e2", "fastest_over_slowest": "20, 11, 5.5, 3.8"}}, "routes_in_r²SCAN+rVV10": {"barrier for hopping, in the easiest direction": "On the corrected potential the route has 2 moves, of 3.1 and 3.1 Å, and advances by (-5.1, 0.0) Å.", "barrier for hopping, in any other direction": "On the corrected potential the route has 6 moves, of 3.3, 2.2, 3.1, 2.2, 3.3 and 3.1 Å, and advances by (0.0, 11.1) Å."}, "sites_and_saddles_in_r²SCAN+rVV10": {"lowest site": {"nearest_neighbours_A": "1 Si at 2.43, 1 Si at 2.44, 1 Ni at 2.49, 1 Si at 2.59, 1 Ni at 2.72, 1 Ni at 2.84", "height_over_the_clean_slab's_outermost_atom_A": 0.84, "most_displaced_atom_of_the_slab": "Ni, by 0.18 Å", "adatom's_Bader_charge_e": 0.72, "adatom's_Hirshfeld_moment_muB": 3.64, "cell's_moment_muB": 3.8, "change_in_the_work_function_eV": -0.09, "atoms_around_the_adatom_A": "Cr 0.00 0.00 0.00; Si 0.34 -2.30 -0.70; Si -2.30 0.38 -0.71; Ni 1.16 2.05 -0.81; Si -0.35 1.08 -2.33; Ni 1.25 -0.61 -2.33; Ni -1.26 -1.18 -2.26; Si 2.74 0.47 -0.76; Ni -1.34 2.60 -0.90; Ni -1.41 -3.70 -0.87"}, "saddle of the hop in the easiest direction": {"energy_over_the_lowest_site_eV": 0.882, "nearest_neighbours_A": "1 Si at 2.41, 1 Si at 2.44", "height_over_the_clean_slab's_outermost_atom_A": 1.6, "most_displaced_atom_of_the_slab": "Si, by 0.13 Å", "adatom's_Bader_charge_e": 0.57, "adatom's_Hirshfeld_moment_muB": 4.28, "cell's_moment_muB": 4.23, "change_in_the_work_function_eV": -0.42, "adatom's_rough_share_of_the_motion_along_the_path": 0.96, "atoms_around_the_adatom_A": "Cr 0.00 0.00 0.00; Si 1.29 1.36 -1.53; Si -1.38 -1.37 -1.47; Ni -0.37 0.26 -3.04; Ni -0.49 2.72 -1.60; Si 0.47 -1.95 -3.06; Ni 2.14 -0.34 -3.02; Ni 2.01 -2.80 -1.66; Ni -0.49 -3.60 -1.69; Si -1.98 1.88 -3.07"}, "saddle of the hop in another direction": {"energy_over_the_lowest_site_eV": 1.442, "nearest_neighbours_A": "1 Ni at 2.42, 1 Si at 2.43", "height_over_the_clean_slab's_outermost_atom_A": 2.03, "most_displaced_atom_of_the_slab": "Si, by 0.17 Å", "adatom's_Bader_charge_e": 0.55, "adatom's_Hirshfeld_moment_muB": 4.46, "cell's_moment_muB": 4.51, "change_in_the_work_function_eV": -0.8, "adatom's_rough_share_of_the_motion_along_the_path": 0.98, "atoms_around_the_adatom_A": "Cr 0.00 0.00 0.00; Ni 0.38 1.03 -2.15; Si -0.53 -1.35 -1.95; Ni -2.16 0.22 -2.02; Ni 2.84 0.21 -2.07; Si 1.33 -0.66 -3.49; Si 2.19 2.46 -2.07; Si -0.37 3.52 -2.07; Si -1.22 1.19 -3.75"}, "other site 1": {"energy_over_the_lowest_site_eV": 1.421, "nearest_neighbours_A": "1 Ni at 2.46, 1 Si at 2.48, 1 Ni at 2.61", "height_over_the_clean_slab's_outermost_atom_A": 2.03, "most_displaced_atom_of_the_slab": "Si, by 0.14 Å", "adatom's_Bader_charge_e": 0.58, "adatom's_Hirshfeld_moment_muB": 4.45, "cell's_moment_muB": 4.58, "change_in_the_work_function_eV": -0.79, "atoms_around_the_adatom_A": "Cr 0.00 0.00 0.00; Ni 0.97 0.76 -2.13; Si 0.07 -1.57 -1.92; Ni -1.61 -0.07 -2.06; Si -2.34 2.16 -2.05; Si 0.23 3.25 -2.05; Si -0.61 0.92 -3.75; Ni 3.45 -0.07 -2.08; Si 1.92 -0.93 -3.48; Si 2.79 2.18 -2.06"}, "rearranged structure": {"energy_over_the_lowest_site_eV": -0.199, "nearest_neighbours_A": "2 Si at 2.57, 1 Ni at 2.58, 1 Ni at 2.60, 1 Ni at 2.69, 1 Ni at 2.78, 2 Si at 2.80", "height_over_the_clean_slab's_outermost_atom_A": 0.48, "most_displaced_atom_of_the_slab": "Ni, by 1.46 Å, with its neighbours 1 Si at 2.23, 1 Si at 2.26, 2 Si at 2.33, 1 Si at 2.39, 1 Ni at 2.51, 1 Ni at 2.57, 1 Ni at 2.71 Å", "adatom's_Bader_charge_e": 0.77, "adatom's_Hirshfeld_moment_muB": 3.79, "cell's_moment_muB": 4.25, "change_in_the_work_function_eV": 0.0, "atoms_around_the_adatom_A": "Cr 0.00 0.00 0.00; Si -2.45 -0.67 -0.41; Si 0.91 2.40 0.05; Ni 1.14 -0.31 -2.30; Ni 0.99 -2.32 -0.63; Ni -1.45 0.40 -2.23; Ni -1.36 2.36 -0.56; Si -0.59 -1.72 -2.14; Si 2.64 -0.82 -0.48; Ni -1.56 -2.87 -0.55; Si 1.87 1.85 -2.17; Si 0.13 1.00 -3.83; Ni 3.31 2.36 -0.51; Si -3.11 1.90 -2.06"}}, "in_the_other_searches": {"RPBE": {"lowest site": {"nearest_neighbours_A": "2 Si at 2.42, 1 Ni at 2.49, 1 Si at 2.59, 1 Ni at 2.73, 1 Si at 2.81, 1 Ni at 2.84", "size_of_the_adatom's_moment_muB": 3.25}, "saddle of the easiest hop": {"nearest_neighbours_A": "1 Si at 2.42, 1 Si at 2.44", "size_of_the_adatom's_moment_muB": 4.14}}}, "clean_surface": {"work_function_eV": {"r²SCAN+rVV10": 4.83, "rev-vdW-DF2": 4.97, "RPBE": 4.65}, "top_layer's_d_band_centre_from_the_Fermi_level_eV": {"r²SCAN+rVV10": {"Ni": -1.93}}}, "free_atom": {"moment_muB": {"r²SCAN+rVV10": 6.0, "rev-vdW-DF2": 6.0, "RPBE": 6.0}}, "notes_on_the_results": {"doubts": ["The search met a structure in which the atom has gone beneath the surface, or displaced or reacted with its atoms, and which is 0.20 eV lower in r²SCAN+rVV10 and 0.03 eV lower in RPBE. So any barriers are those of a metastable adatom, and the barrier to that structure, which wasn't calculated, may be lower."]}, "run_times": ["r²SCAN+rVV10 relaxation of a clean slab (80 atoms): 416 s on 16 vCPUs (AMD EPYC).", "search for sites and paths on the learned potential PET-OMat-S v1.0.0 (81 atoms): 395 s on 8 vCPUs (Intel Xeon).", "r²SCAN+rVV10 single points that steer the search in the DFT code, 20 runs (81 atoms): 11 to 19 s each on one H100.", "search for sites and paths on the learned potential PET-OMat-S v1.0.0, corrected to the DFT points so far, 9 runs (81 atoms): 218 to 1,005 s each on 8 vCPUs (AMD EPYC, Intel Xeon).", "r²SCAN+rVV10 points that settle a minimum, and its search for lower states, in the DFT code, 4 runs (81 atoms): 34 to 47 s each on one H100.", "r²SCAN+rVV10 points that settle a saddle, and its search for lower states, in the DFT code, 7 runs (81 atoms): 42 to 240 s each on one H100.", "r²SCAN+rVV10 single point of a clean slab, with the search for lower states, in the DFT code (80 atoms): 361 s on 16 vCPUs (AMD EPYC).", "r²SCAN+rVV10 states of a free atom in the DFT code (1 atoms): 31 s on 8 vCPUs (AMD EPYC).", "r²SCAN+rVV10 single points for the adatom's vibrations in the DFT code, 3 runs (81 atoms): 33 to 38 s each on one H100.", "rev-vdW-DF2 relaxation of a clean slab, 2 runs (80 atoms): 69 to 359 s each on 16 vCPUs (AMD EPYC).", "rev-vdW-DF2 single point of a clean slab, with the search for lower states, in the DFT code (80 atoms): 268 s on 16 vCPUs (AMD EPYC).", "rev-vdW-DF2 states of a free atom in the DFT code (1 atoms): 19 s on 8 vCPUs (AMD EPYC).", "rev-vdW-DF2 points that settle a saddle, and its search for lower states, in the DFT code, 3 runs (81 atoms): 30 to 54 s each on one H100.", "rev-vdW-DF2 points that settle a minimum, and its search for lower states, in the DFT code, 2 runs (81 atoms): 40 to 48 s each on one H100.", "RPBE relaxation of a clean slab, 2 runs (80 atoms): 72 to 284 s each on 16 vCPUs (AMD EPYC).", "RPBE single point of a clean slab, with the search for lower states, in the DFT code (80 atoms): 242 s on 16 vCPUs (AMD EPYC).", "RPBE states of a free atom in the DFT code (1 atoms): 10 s on 8 vCPUs (AMD EPYC).", "RPBE points that settle a saddle, and its search for lower states, in the DFT code, 5 runs (81 atoms): 28 to 42 s each on one H100.", "RPBE points that settle a minimum, and its search for lower states, in the DFT code, 4 runs (81 atoms): 26 to 49 s each on one H100.", "RPBE single points that steer the search in the DFT code, 21 runs (81 atoms): 13 to 22 s each on one H100."]}